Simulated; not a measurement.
{"formula": "BaCuSb2", "space_group": "P4/nmm", "property": "electric field gradients and quadrupole couplings", "method": {"name": "r²SCAN+rVV10", "program": "dft", "known_error": "In our tests on 74 crystals, 83 quadrupole couplings of various elements lay typically 10% from the measured ones, and within 25% four times in five, though small ones can be far off."}, "notes": ["The gradients are for atoms at rest. Vzz is the tensor's principal value of largest size. A coupling is the size of eQVzz/h, for the isotope's tabulated quadrupole moment Q (Stone, IAEA, INDC(NDS)-0833, 2021). A site's number counts its element's sites in the structure's order.", "Spin–orbit coupling is left out, which can move the gradients at and beside Sb. In our tests it moved some heavy elements' by next to nothing, and Bi's in Bi₂Se₃ by over half."], "caution": "Some of these results are doubtful; see the notes after them.", "values": {"sites": {"Ba": {"Vzz_1e21_V_per_m2": -1.39, "asymmetry": 0.0, "isotope": "137Ba", "quadrupole_coupling_size_MHz": 7.93, "highest_NQR_line_MHz": 3.96}, "Cu": {"Vzz_1e21_V_per_m2": -0.36, "asymmetry": 0.0, "Vzz_axis": "along c", "isotope": "63Cu", "quadrupole_coupling_size_MHz": 1.93, "highest_NQR_line_MHz": 0.966}, "Sb1": {"Vzz_1e21_V_per_m2": -47.2, "asymmetry": 0.0, "isotope": "121Sb", "quadrupole_coupling_size_MHz": 620, "highest_NQR_line_MHz": 186}, "Sb2": {"Vzz_1e21_V_per_m2": 5.38, "asymmetry": 0.0, "isotope": "121Sb", "quadrupole_coupling_size_MHz": 70.6, "highest_NQR_line_MHz": 21.2}}}, "structure": {"origin_choice": 2, "cell": {"a": 4.465, "c": 11.453}, "sites": [["Ba", "2c", 0.25, 0.25, 0.2477], ["Cu", "2a", 0.75, 0.25, 0], ["Sb", "2b", 0.75, 0.25, 0.5], ["Sb", "2c", 0.25, 0.25, 0.8833]], "relaxed_in": "r²SCAN+rVV10", "starting_structure": "a calculated one from the Alexandria database"}, "ground_state": {"method": "r²SCAN+rVV10", "program": "dft", "energy_above_hull_meV_per_atom": 54, "magnetic_order": "none"}, "notes_on_the_results": {"notes": ["At Cu, a coarser mesh of k-points changes the gradient by 6%.", "By Löwdin's projections, Cu's d orbitals hold 9.74 electrons, and dxy + dx²−y² − (dxz + dyz)/2 − dz² is −0.02, with z along the axis of Vzz. These counts move charge from anions to cations, so they compare only between sites with like neighbours, and to about 0.03 electron. A positive imbalance makes Vzz more positive, but uneven p orbitals, which aren't counted, often outweigh it.", "At Ba, Sb1 and Sb2, a coarser mesh of k-points may change the gradient by up to a quarter, or by 0.04 × 10²¹ V/m² where it is small.", "The remaining notes are on the crystal's structure and ground state.", "Another structure of this formula, one from Alexandria in space group Cmcm, lies 42 meV per atom below the crystal."]}, "run_times": {"this_property": ["r²SCAN+rVV10 single point with electric field gradients, 2 runs (8 atoms): 15 s (784 k-points) and 22 s (1,620 k-points) on 16 vCPUs (Intel Xeon).", "r²SCAN+rVV10 single point (8 atoms, 384 k-points): 40 s on 4 vCPUs (Intel Xeon).", "Together these used 13 vCPU-minutes."]}}